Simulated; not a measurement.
{"formula": "Fe2OF3", "space_group": "Amm2", "property": "refractive index and optical absorption", "method": {"name": "r²SCAN+U by independent particles, moved to HSE06's gap, without excitons, local fields, phonons or spin–orbit coupling", "program": "dft", "known_error": "We have no test on magnets, and in our tests on 54 other crystals with direct gaps over 1.2 eV, it missed the refractive index measured below the gap by 3% on average."}, "notes": ["In a magnet one shift for all transitions is crude, and those within an ion's own shell, which colour many such crystals, are missing.", "The onsets share the error of HSE06's gap. In our tests on 44 magnetic insulators of 3d metals, HSE06 missed the measured gap, mostly an edge of absorption, by 0.7 eV on average, and was usually too wide.", "Coordinates of k are in the reciprocal axes of the conventional cell.", "The remaining notes are on the crystal's structure and ground state.", "In our tests on five chlorides and bromides, the gap in r²SCAN with a U was up to 1.5 eV too narrow. We have tested no fluoride, whose gap may be several eV too narrow.", "r²SCAN+U can choose the wrong magnetic order, or give one to a crystal that really has none."], "caution": "The crystal's structure or ground state is in some doubt; see the notes after the results.", "values": {"refractive_index_at_long_wavelengths": 1.81, "electronic_permittivity": 3.26, "refractive_index_at_589_nm": 1.88, "refractive_index_at_589_nm_by_polarisation": {"along a": 2.02, "along b": 1.75, "along c": 1.88}, "birefringence_at_long_wavelengths": 0.208, "birefringence_at_589_nm": 0.273, "abbe_number": null, "onset_of_direct_absorption_at_1_per_μm_eV": 3.22, "onset_above_band_gap_eV": 1.89, "onset_of_direct_absorption_at_10_per_μm_eV": 3.33, "direct_absorption_at_589_nm_per_μm": 0, "efficiency_of_an_ideal_solar_cell_0.5_μm_thick_by_direct_absorption_percent": 0.9}, "structure": {"cell": {"a": 3.099, "b": 6.841, "c": 6.569}, "sites": [["Fe", "2a", 0, 0, 0], ["Fe", "2b", 0.5, 0, 0.4593], ["O", "2a", 0, 0, 0.2927], ["F", "2a", 0, 0, 0.6868], ["F", "4e", 0.5, 0.2115, 0.9887]], "relaxed_in": "r²SCAN+U (U = 2.5 eV on Fe)", "starting_structure": "a calculated one from the Open Quantum Materials Database"}, "ground_state": {"method": "r²SCAN+U", "program": "dft", "energy_above_hull_meV_per_atom": 29, "magnetic_order": "ferrimagnetic"}, "notes_on_the_results": {"notes": ["Every transition is moved up by 0.89 eV, which makes the least direct gap 3.18 eV, as in HSE06. The band gap in HSE06 is 1.33 eV, and without a phonon or the flip of a spin nothing is absorbed between the two.", "The transition across r²SCAN+U's least direct gap, at the zone-boundary point k = (0.5, 0.5, 0.5), is weak: its Kane energy 2|p|²/m is 0.04 eV, as a mean over polarisations (0.11 along a, 0.00 along b and 0.00 along c). No transition at that point up to 3.0 eV higher has a mean Kane energy of 1 eV.", "Some polarisation reaches 1 per μm at 3.18 eV, and at 3.33 eV all of them do, a spread of 0.15 eV. By axis, it is first reached at 3.18 eV along a, 3.33 eV along b and 3.29 eV along c.", "Up to 10 eV, the mean ε₂, smoothed by 0.1 eV, has 5 peaks, of which the lowest in energy and the most prominent are 2.4 at 4.0 eV, 2.3 at 4.4 eV, 1.9 at 4.9 eV and 2.7 at 7.2 eV.", "The mean index rises by 0.0758 from 656 to 486 nm, for an Abbe number of 11.7, which doesn't count, since with the flip of a spin the crystal could absorb some of that light across its band gap.", "Sunlight (AM1.5G) offers 35.2 mA/cm² above the band gap of 1.33 eV, of which a film 500 nm thick on a mirror, with no reflection at its front, absorbs 1.0 by direct transitions. With only the radiative loss of a perfect absorber with that gap, a film's efficiency would be 0.9%.", "The remaining notes are on the crystal's structure and ground state.", "The crystal's relaxation began in space group Pm with 6 atoms in the primitive cell, and ended within 0.03 Å of the higher symmetry of space group Amm2.", "In rougher runs, whose k-points may differ, another magnetic order lies only 2.7 meV per Fe above the one that is given, and has a gap in r²SCAN+U that is about 0.5 eV wider."]}, "run_times": {"this_property": ["HSE06 single point with band energies (6 atoms, 147 k-points, bands at 10 k-points, spin-polarised): 20 s on 16 vCPUs (AMD EPYC).", "r²SCAN+U single point with independent-particle optics (6 atoms, 512 k-points, 57 bands, k·p interpolation between the k-points, spin-polarised): 84 s on 4 vCPUs (AMD EPYC).", "r²SCAN+U single point with independent-particle optics (6 atoms, 512 k-points, 1 k-point for the optics, 19 empty bands, spin-polarised): 97 s on 4 vCPUs (AMD EPYC).", "Together these used 17 vCPU-minutes."]}}